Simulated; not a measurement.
{"formula": "RbAgCl2", "space_group": "Cmcm", "property": "refractive index and optical absorption", "method": {"name": "r²SCAN+rVV10 by independent particles, moved to HSE06's gap, without excitons, local fields, phonons or spin–orbit coupling", "program": "dft", "known_error": "In our tests on 54 crystals with direct gaps over 1.2 eV, it missed the refractive index measured below the gap by 3% on average, while Abbe numbers were about a quarter too high, and absorption near the edge was often only half the measured."}, "notes": ["The onsets share the error of HSE06's gap. In our tests on 80 compounds of Cu or Ag, HSE06 missed the measured gap by 0.35 eV on average, and was usually too narrow.", "The remaining notes are on the crystal's structure and ground state.", "r²SCAN+rVV10 puts Cu's and Ag's filled d levels too high, so such a compound's gap is typically 1 to 2 eV too narrow, and can close."], "caution": "The crystal's structure or ground state is in some doubt; see the notes after the results.", "values": {"refractive_index_at_long_wavelengths": 1.74, "electronic_permittivity": 3.02, "refractive_index_at_589_nm": 1.77, "refractive_index_at_589_nm_by_polarisation": {"along a": 1.78, "along b": 1.79, "along c": 1.74}, "birefringence_at_long_wavelengths": 0.042, "birefringence_at_589_nm": 0.043, "abbe_number": 30, "onset_of_direct_absorption_at_1_per_μm_eV": 3.81, "onset_above_band_gap_eV": 0.2, "onset_of_direct_absorption_at_10_per_μm_eV": 5.18, "direct_absorption_at_589_nm_per_μm": 0, "efficiency_of_an_ideal_solar_cell_0.5_μm_thick_by_direct_absorption_percent": 0.3}, "structure": {"cell": {"a": 4.369, "b": 14.613, "c": 7.155}, "sites": [["Rb", "4c", 0, 0.3852, 0.25], ["Ag", "4c", 0, 0.1296, 0.25], ["Cl", "4a", 0, 0, 0], ["Cl", "4c", 0, 0.7176, 0.25]], "relaxed_in": "r²SCAN+rVV10", "starting_structure": "a calculated one, made by putting other elements into a structure from the Materials Project or the Crystallography Open Database and relaxing it with the learned potential PET-OMat"}, "ground_state": {"method": "r²SCAN+rVV10", "program": "dft", "energy_above_hull_meV_per_atom": 22, "magnetic_order": "none"}, "notes_on_the_results": {"notes": ["Every transition is moved up by 0.99 eV, which makes the least direct gap 3.72 eV, as in HSE06. The band gap in HSE06 is 3.60 eV, and without phonons nothing is absorbed between the two.", "The transition across r²SCAN+rVV10's least direct gap, at Γ, is weak: its Kane energy 2|p|²/m is 0.66 eV, as a mean over polarisations (0.00 along a, 0.00 along b and 2.0 along c). The first transition at that point whose mean Kane energy is 1 eV or more lies 0.10 eV higher.", "Some polarisation reaches 1 per μm at 3.73 eV, and at 4.07 eV all of them do, a spread of 0.33 eV. By axis, it is first reached at 3.83 eV along a, 4.07 eV along b and 3.73 eV along c.", "Up to 11 eV, the mean ε₂, smoothed by 0.1 eV, has a peak of 4.0 at 9.4 eV.", "The remaining notes are on the crystal's structure and ground state.", "Another structure of this formula, one built by analogy with a form of CsAgCl₂, in space group Cmcm too but with its atoms arranged differently, lies 15 meV per atom below the crystal."]}, "run_times": {"this_property": ["HSE06 single point (8 atoms, 48 k-points): 26 s on 16 vCPUs (Intel Xeon).", "r²SCAN+rVV10 single point with independent-particle optics (8 atoms, 80 k-points, 83 bands, k·p interpolation between the k-points): 45 s on 4 vCPUs (Intel Xeon).", "r²SCAN+rVV10 single point with independent-particle optics (8 atoms, 80 k-points, 1 k-point for the optics, 18 empty bands): 22 s on 4 vCPUs (Intel Xeon).", "Together these used 11 vCPU-minutes."]}}